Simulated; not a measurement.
{"formula": "Ta3Zn2N", "space_group": "P4_132", "property": "vacancy", "of": {"defect": "N vacancy", "charge": 0}, "method": {"name": "r²SCAN supercell, relaxed in a fixed cell", "program": "dft", "known_error": "In 25 pure metals the vacancy's energy was 0.3 eV from the measured one on average and up to 1.1 eV off; no alloy or metallic compound was checked, and of magnetic compounds only two oxides, whose O vacancies were 0.3 and 0.9 eV too high."}, "notes": ["It is in a supercell of 48 atoms that repeats every 9.8 Å.", "In the compound the chemical potential of N is at most its element's, and wherever it is lower, the vacancy costs less by as much.", "The values leave out spin–orbit coupling."], "values": {"formation_energy_with_its_atom_put_in_its_element_eV": 3.97, "the_same_with_no_atom_moved_eV": 4.06, "element_as": "N₂ molecules", "change_of_net_moment_muB": 0.0}, "structure": {"cell": {"a": 6.949}, "sites": [["Ta", "12d", 0.125, 0.2068, 0.4568], ["Zn", "8c", 0.0713, 0.0713, 0.0713], ["N", "4a", 0.375, 0.375, 0.375]], "relaxed_in": "r²SCAN", "starting_structure": "a calculated one from the Alexandria database"}, "ground_state": {"method": "r²SCAN", "program": "dft", "energy_above_hull_meV_per_atom": 14, "magnetic_order": "none"}, "notes_on_the_results": {"notes": ["Relaxing moves the nearest atoms: 6 Ta by 0.03 Å inwards.", "A learned potential (PET-OMat) gave DFT its first guess, and found no other low minimum by pushing the atoms around this vacancy."]}, "run_times": {"this_property": ["The learned potential PET-OMat, relaxations of a supercell with a vacancy (47 atoms, 1 defect position): 43 s on 16 vCPUs (AMD EPYC).", "r²SCAN relaxation in a fixed cell, 2 runs (3×3×3 k-mesh, 4 steps): 20 s (48 atoms) and 22 s (47 atoms) on 16 vCPUs (AMD EPYC).", "r²SCAN single point, 4 runs: from 14 s (24 atoms, 432 k-points) to 54 s (47 atoms, 6×6×6 k-mesh) on 16 vCPUs (AMD EPYC), summing to 2.2 min.", "r²SCAN single point, 2 runs: 16 s (24 atoms, 54 k-points) and 37 s (47 atoms, 3×3×3 k-mesh) on 4 vCPUs (AMD EPYC).", "Together these used 62 vCPU-minutes.", "Its runs, timed or not, include those on the perfect crystal, but not any shared ones behind its element's energy."]}}